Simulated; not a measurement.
{"what": "The passage of one Ni atom through monolayer 1H-MoS₂ with Re in place of one Mo.", "series": ["Metals through monolayer 1H-MoS₂ with Re in place of one Mo (the metal changes)", "Ni through openings in monolayer 1H-MoS₂ (the opening changes)"], "method": "Plane-wave PAW DFT in our DFT code, with a smooth cutoff about 480 eV, Gaussian smearing of 0.01 eV, a dipole correction and a search for lower electronic states at each minimum and top. Structures, and every value that names no other method, are from r²SCAN+rVV10 on Γ alone, at its own lattice constant. The values of HSE06+rVV10, rev-vdW-DF2, RPBE are single points at those structures, and not their own minima or saddles. HSE06's rVV10 has our DFT code's own fitted damping. RPBE has no dispersion. Each value under energies includes the change that r²SCAN+rVV10 gave on a Γ-centred 3×3 k-mesh. The periodic cell is neutral, with one guest, and the sheet free-standing, with no substrate, metal film or field. Energies are static, with no zero-point or thermal terms, and with collinear spin and no spin–orbit coupling.", "search": "The learned potential PET-MAD-S 1.6 proposed the structures: it dropped the atom on up to ten spots of each face (or of one, where they're alike) and put it at 16 random places in the sheet, all within 2.4 Å of the defect's middle, and relaxed 14 ways through, of which 2 had their minima relaxed in DFT. The minima and tops given here were then relaxed in r²SCAN+rVV10, with every atom free and the cell fixed, the tops by a climbing elastic band. The atom was also dropped into the widest channel in r²SCAN+rVV10 itself. The path is the lowest over all those hops, which may be joined through copies by symmetry. Hops that looked far lower than the highest weren't climbed. No path was tried on which the atom stays behind in place of one of the sheet's, so a lower route may exist. The landings and the path were chosen on the coarser k-mesh. In choosing the deepest minimum, one more within 0.15 eV of the lowest was also compared on the finer one.", "lab_check": "The barriers are unchecked, as we found no measured one for a metal's passage through a known opening. Against related measurements, mostly on supported sheets or bulk crystals, r²SCAN+rVV10 missed two of our marks. Taking a top under the free atom's energy plus 0.3 eV as passable, it gave 4 of 5 reported outcomes (3 of them inferred with DFT's help), but not the only one that was blocked, Au at bilayer silica. For K on graphene it gave a binding 46% (0.46 eV) stronger, and a height just over 7% lower, than those on graphite, against marks of 25% and 7%. It met our marks on 6 bond lengths in graphene's holes (1.2% off on average; 4 are EXAFS fits of N-doped carbon powders) and on adatoms' sites and magnetism (5 of 6 right, but not Co's site).", "known_errors": "The search can miss a lower path or minimum. A second one, with other random starts and twice the effort, moved 5 of 58 random cases' barriers by over 0.1 eV: one down by 0.4 eV (53%), and four up by 8 to 14%. Another learned potential led DFT to a barrier over 0.1 eV lower in 2 of 27 (by 4 to 5%), and to such a deeper minimum in 1 of 28 (by 7% of its binding). Cells about twice as large moved 10 barriers by 0.05 eV on average (1.5% of their mean, but 45% of the smallest), and their binding energies by up to 7%, though the cases that depend most on the k-mesh weren't among them. In 4 cases VASP, on the same structures, differed by up to 0.02 eV in the barrier (at most 8%) and up to 0.13 eV in the binding energy (29% of that one).", "definitions": "A minimum counts if the guest has pulled none of the sheet's atoms from its place and lies within 3.2 Å of the defect's axis, or else only where no other was found. A landing is the lowest such one that an atom dropped from that side relaxed into, which can lie within the sheet, or at which the proposed paths stopped at over 2.1 Å from the middle on that side, if the way from there has the same top. A barrier is the path's top over that landing, so it leaves out the energy to get away again afterwards. The binding energy is the free atom's and the empty sheet's, less that of the deepest minimum that counts, which needn't lie on the path. A height is over the sheet's middle plane, as that lies about the atom. The solid metal is fcc Ni.", "empty_sheet": {"cell": "Mo26S54Re1", "unstrained_lattice_constant_A": 3.172, "faces_are_alike": true, "widest_straight_channel_radius_to_the_nuclei_A": 1.83, "cell_moment_muB": {"r²SCAN+rVV10": 1.0, "HSE06+rVV10": 1.0, "rev-vdW-DF2": 1.0, "RPBE": 1.0}, "about_the_moments": "On the finer k-mesh r²SCAN+rVV10 gives the cell 0.78 μB, so these moments, and the splitting of any levels, come partly from the coarser one.", "highest_filled_and_lowest_empty_level_from_the_upper_vacuum_eV": {"r²SCAN+rVV10": [-4.59, -4.41], "HSE06+rVV10": [-4.72, -4.29]}, "about": "This is the lowest form that was found from starts near the plain cut. One whose atoms have hopped to other sites could be lower.", "largest_move_as_the_opening_relaxed_A": 0.03}, "free_atom_moment_muB": {"r²SCAN+rVV10": 2.0, "HSE06+rVV10": 2.0, "rev-vdW-DF2": 2.0, "RPBE": 2.0}, "energies": {"barrier_from_above_eV": {"r²SCAN+rVV10": 2.95, "HSE06+rVV10": 2.8, "rev-vdW-DF2": 2.98, "RPBE": 3.25}, "binding_energy_eV": {"r²SCAN+rVV10": 3.28, "HSE06+rVV10": 2.31, "rev-vdW-DF2": 3.43, "RPBE": 2.65}, "top_over_the_free_atom_eV": {"r²SCAN+rVV10": -0.33, "HSE06+rVV10": 0.49, "rev-vdW-DF2": -0.45, "RPBE": 0.59}, "deepest_minimum_over_the_solid_metal_eV": {"r²SCAN+rVV10": 1.57}, "top_over_the_solid_metal_eV": {"r²SCAN+rVV10": 4.52}, "deepest_minimum_over_an_adatom_on_the_perfect_sheet_eV": {"r²SCAN+rVV10": 0.0, "HSE06+rVV10": 0.0, "rev-vdW-DF2": 0.0, "RPBE": 0.0}, "top_over_an_adatom_on_the_perfect_sheet_eV": {"r²SCAN+rVV10": 2.95, "HSE06+rVV10": 2.8, "rev-vdW-DF2": 2.97, "RPBE": 3.24}}, "agreement": {"barrier_from_above": "The 4 functionals span 0.45 eV (15% of r²SCAN+rVV10's value), and agree on the sign.", "binding_energy": "The 4 functionals span 1.12 eV (34% of r²SCAN+rVV10's value), and agree on the sign.", "top_over_the_free_atom": "The 4 functionals span 1.04 eV (315% of r²SCAN+rVV10's value), and differ in sign."}, "rates": {"about": "log₁₀ of the passages a second of an atom at the upper landing, by Arrhenius's law with an assumed, and not calculated, attempt frequency of 10¹³ per second. It leaves out getting away on the far side, and the atom's leaving by easier ways.", "at_100_C": {"r²SCAN+rVV10": -26.8, "HSE06+rVV10": -24.8, "rev-vdW-DF2": -27.2, "RPBE": -30.9, "spread_in_decades": 6.1}, "at_400_C": {"r²SCAN+rVV10": -9.1, "HSE06+rVV10": -8.0, "rev-vdW-DF2": -9.3, "RPBE": -11.3, "spread_in_decades": 3.4}}, "landing_from_above": {"height_A": 2.49, "nearest_neighbours_A": {"S": [2.1, 2.1, 2.1], "Mo": [2.52]}, "guest_hirshfeld_moment_muB": 0.01, "guest_bader_charge_e": 0.42, "largest_move_of_a_sheet_atom_A": 0.09, "cell_moment_muB": {"r²SCAN+rVV10": 1.0, "HSE06+rVV10": 1.0, "rev-vdW-DF2": 1.0, "RPBE": 1.0}, "about_the_moments": "On the finer k-mesh r²SCAN+rVV10 gives the cell 0.78 μB, so these moments, and the splitting of any levels, come partly from the coarser one.", "highest_filled_and_lowest_empty_level_from_the_upper_vacuum_eV": {"r²SCAN+rVV10": [-4.42, -4.24], "HSE06+rVV10": [-4.58, -4.14]}}, "top_of_the_path": {"height_A": 0.0, "nearest_neighbours_A": {"Mo": [2.22, 2.22], "Re": [2.23], "S": [2.35, 2.35, 2.35, 2.35, 2.42, 2.42]}, "guest_hirshfeld_moment_muB": 0.23, "guest_bader_charge_e": 0.25, "sheet_bonds_opened": ["Mo–Re from 3.18 to 3.88 Å", "Mo–Re from 3.18 to 3.88 Å"], "largest_move_of_a_sheet_atom_A": 0.42, "cell_moment_muB": {"r²SCAN+rVV10": 1.0, "HSE06+rVV10": 1.0, "rev-vdW-DF2": 1.0, "RPBE": 1.0}, "highest_filled_and_lowest_empty_level_from_the_upper_vacuum_eV": {"r²SCAN+rVV10": [-5.07, -4.79], "HSE06+rVV10": [-5.46, -4.65]}, "energy_of_bending_the_sheet_alone_eV": 2.7}, "path": {"about": "From above to below, in r²SCAN+rVV10, without the finer mesh. Energies count from the landing from above, and the images' include the smearing's entropy.", "steps": [{"minimum_eV": 0.0, "height_A": 2.49, "nearest_neighbours_A": {"S": [2.1, 2.1, 2.1], "Mo": [2.52]}}, {"hop": "not climbed, as it looked far lower than the highest"}, {"minimum_eV": 0.05, "height_A": 2.52, "nearest_neighbours_A": {"S": [2.09, 2.09, 2.09], "Re": [2.55]}}, {"hop": "not climbed, as it looked far lower than the highest"}, {"minimum_eV": 0.33, "height_A": 2.07, "nearest_neighbours_A": {"S": [2.04, 2.04, 2.06], "Mo": [2.79, 2.79], "Re": [2.81]}}, {"hop": "climbed", "top_eV": 3.06, "images_height_A": [2.07, 1.41, 0.73, 0.0, -0.61, -1.01, -1.68, -2.07], "images_eV": [0.33, 0.89, 1.66, 3.06, 1.87, 1.32, 0.55, 0.33], "images_cell_moment_muB": [1.0, 1.0, 1.0, 1.0, 1.0, 1.0, 1.0, 1.0]}, {"minimum_eV": 0.33, "height_A": -2.07, "nearest_neighbours_A": {"S": [2.04, 2.04, 2.06], "Mo": [2.79, 2.79], "Re": [2.81]}}, {"hop": "not climbed, as it looked far lower than the highest"}, {"minimum_eV": 0.05, "height_A": -2.52, "nearest_neighbours_A": {"S": [2.09, 2.09, 2.09], "Re": [2.55]}}, {"hop": "not climbed, as it looked far lower than the highest"}, {"minimum_eV": 0.0, "height_A": -2.49, "nearest_neighbours_A": {"S": [2.1, 2.1, 2.1], "Mo": [2.52]}}], "crosses_this_far_from_the_axis_A": 1.8, "higher_paths_tops_eV": [3.56]}, "structures": {"about": "Cartesian positions in Å, from r²SCAN+rVV10, of the guest and of 24 of the sheet's atoms about its way.", "cell": [[14.276, 8.242, 0.0], [-14.276, 8.242, 0.0], [0.0, 0.0, 17.0]], "empty": ["Mo 3.18 0.01 0.00", "S -3.18 1.84 1.56", "S -3.18 1.84 -1.56", "Re 0.00 0.00 0.00", "S 1.57 -0.91 1.54", "S 1.57 -0.91 -1.54", "Mo -1.60 2.75 0.00", "S 0.00 1.81 1.54", "S 0.00 1.81 -1.54", "Mo 1.60 2.75 0.00", "S 3.18 1.84 1.56", "S 3.18 1.84 -1.56", "Mo 0.00 -5.50 0.00", "Mo -1.58 -2.76 0.00", "S 0.00 -3.67 1.56", "S 0.00 -3.67 -1.56", "Mo 1.58 -2.76 0.00", "S 3.17 -3.66 1.56", "S 3.17 -3.66 -1.56", "S -3.17 -3.66 1.56", "S -3.17 -3.66 -1.56", "Mo -3.18 0.01 0.00", "S -1.57 -0.91 1.54", "S -1.57 -0.91 -1.54"], "landing_from_above": ["Ni -1.58 -2.73 2.51", "Mo 3.19 0.01 0.00", "S -3.19 1.85 1.56", "S -3.18 1.84 -1.56", "Re 0.02 0.00 0.01", "S 1.58 -0.91 1.54", "S 1.58 -0.91 -1.53", "Mo -1.60 2.75 0.00", "S 0.00 1.82 1.54", "S 0.00 1.81 -1.54", "Mo 1.60 2.75 0.00", "S 3.18 1.84 1.56", "S 3.18 1.83 -1.56", "Mo 0.00 -5.51 0.01", "Mo -1.58 -2.75 -0.01", "S 0.06 -3.70 1.61", "S 0.00 -3.67 -1.54", "Mo 1.60 -2.75 0.01", "S 3.19 -3.67 1.55", "S 3.17 -3.66 -1.56", "S -3.22 -3.69 1.61", "S -3.16 -3.66 -1.53", "Mo -3.20 0.02 0.00", "S -1.58 -0.85 1.60", "S -1.57 -0.91 -1.52"], "top_of_the_path": ["Ni 0.00 -1.81 0.00", "Mo 3.19 0.03 0.00", "S -3.16 1.85 1.56", "S -3.16 1.85 -1.56", "Re 0.00 0.42 0.00", "S 1.58 -0.90 1.49", "S 1.58 -0.90 -1.49", "Mo -1.57 2.83 0.00", "S 0.00 2.03 1.63", "S 0.00 2.03 -1.63", "Mo 1.57 2.83 0.00", "S 3.16 1.85 1.56", "S 3.16 1.85 -1.56", "Mo 0.00 -5.53 0.00", "Mo -1.90 -2.96 0.00", "S 0.00 -3.70 1.51", "S 0.00 -3.70 -1.51", "Mo 1.90 -2.96 0.00", "S 3.34 -3.77 1.63", "S 3.34 -3.77 -1.63", "S -3.34 -3.77 1.63", "S -3.34 -3.77 -1.63", "Mo -3.19 0.03 0.00", "S -1.58 -0.90 1.49", "S -1.58 -0.90 -1.49"]}, "run_times": ["relaxation with r²SCAN+rVV10 in our DFT code (3 atoms): 6 s on 8 vCPUs (AMD EPYC).", "starting structures, relaxed by the learned potential PET-MAD-S 1.6 (81 atoms): 41 s on 4 vCPUs (AMD EPYC).", "r²SCAN+rVV10 relaxations in our DFT code, with searches for lower electronic states, 10 runs (81 to 82 atoms): 72 to 242 s each on 16 vCPUs (AMD EPYC).", "a search for resting places and paths, by the learned potential PET-MAD-S 1.6 (82 atoms): 1,912 s on 8 vCPUs (AMD EPYC).", "r²SCAN+rVV10 climbing elastic band in our DFT code, with a search for lower electronic states at its top, 2 runs (82 atoms): 3,108 to 3,412 s each on 16 vCPUs (AMD EPYC, Intel Xeon).", "single points in our DFT code, with searches for lower electronic states, by r²SCAN+rVV10, rev-vdW-DF2, RPBE, 5 runs (1 to 82 atoms): 107 to 798 s each on 16 vCPUs (AMD EPYC, Intel Xeon 6975P-C).", "HSE06+rVV10 single point in our DFT code, started from r²SCAN+rVV10's, with searches for lower electronic states, 4 runs (1 to 82 atoms): 29 to 81 s each on one H200.", "single points in our DFT code, with searches for lower electronic states, by r²SCAN+rVV10 (81 atoms): 166 s on 16 vCPUs (AMD EPYC).", "r²SCAN+rVV10 relaxation of the solid metal in our DFT code (1 atoms): 8 s on 8 vCPUs (AMD EPYC)."]}